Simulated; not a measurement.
{"material": "amorphous W₇₀Al₃₀", "nominal_atomic_percent": {"Al": 30.0, "W": 70.0}, "how_its_cells_were_made": "The learned potential PET-MAD-S 1.6 cooled 6 melts of about 100 atoms (starting temperature 3200 to 3400 K) at 35 to 320 K/ps, with its pressure corrected to DFT's, to 45% of their starting temperature, and then to 300 K in a few ps. VASP, in r²SCAN at one k-point, without spin, then relaxed each glass's atoms and volume at 0 K. So fast a quench leaves more disorder than a real glass has, and the composition may really crystallise or unmix.", "cell": "Number 2 of 4. One cell's values scatter about the glass's.", "atoms_in_the_cell": {"Al": 30, "W": 70}, "structure": {"method": "A learned potential's quench, relaxed in r²SCAN by VASP.", "cubic_cell_side_angstrom": 11.677, "positions_angstrom": {"Al": [[5.58, 3.5, 0.39], [9.44, 9.3, 9.78], [5.23, 5.86, 8.24], [5.92, 8.21, 0.2], [9.04, 1.27, 4.11], [5.74, 10.25, 10.24], [2.32, 9.63, 8.61], [2.69, 2.36, 8.5], [0.26, 5.69, 9.15], [7.34, 7.25, 6.88], [2.93, 0.27, 0.72], [10.13, 8.76, 1.54], [2.31, 1.87, 2.63], [2.76, 9.77, 2.51], [6.7, 4.27, 3.4], [4.17, 5.53, 11.32], [1.85, 4.41, 4.35], [7.67, 2.14, 2.16], [1.2, 11.16, 4.34], [4.22, 5.97, 3.73], [0.27, 8.56, 3.64], [10.29, 4.32, 7.71], [7.33, 9.38, 5.18], [7.0, 0.58, 0.4], [0.3, 1.88, 7.68], [4.62, 7.09, 5.95], [1.88, 7.03, 5.1], [1.85, 7.48, 10.28], [3.17, 9.47, 5.43], [1.42, 5.28, 11.65]], "W": [[3.3, 9.64, 11.26], [7.3, 10.01, 7.87], [1.06, 8.25, 1.06], [11.64, 8.28, 8.53], [0.6, 3.68, 1.94], [7.9, 9.93, 0.24], [10.98, 7.27, 10.95], [11.08, 3.4, 5.27], [0.47, 9.88, 10.71], [6.13, 4.48, 6.05], [11.3, 11.04, 8.36], [8.45, 7.24, 0.03], [10.31, 0.08, 10.84], [0.53, 1.32, 0.45], [9.91, 10.44, 4.08], [1.75, 0.33, 9.87], [7.97, 0.13, 9.62], [3.72, 7.55, 1.44], [6.75, 6.79, 4.38], [4.31, 7.76, 9.77], [5.18, 10.51, 1.34], [4.95, 1.56, 2.09], [4.37, 11.66, 8.42], [10.67, 5.58, 1.23], [7.64, 8.79, 2.56], [8.67, 6.31, 2.77], [10.89, 0.44, 5.9], [5.09, 8.82, 3.48], [6.02, 6.08, 1.6], [9.66, 4.71, 10.4], [5.52, 11.2, 5.87], [0.56, 9.34, 6.24], [0.33, 3.03, 10.0], [8.82, 5.35, 5.56], [6.66, 1.6, 7.82], [11.18, 5.83, 3.99], [10.0, 2.64, 0.51], [9.49, 2.08, 8.84], [4.84, 1.16, 10.68], [4.39, 1.88, 6.45], [7.53, 2.69, 10.46], [4.18, 3.15, 4.15], [0.33, 10.74, 1.85], [6.49, 1.89, 4.7], [9.31, 6.66, 8.67], [6.97, 7.91, 9.42], [2.17, 11.63, 6.83], [5.11, 3.35, 9.13], [3.59, 4.45, 6.54], [2.44, 7.05, 7.66], [1.85, 2.0, 5.36], [6.76, 5.5, 10.51], [3.49, 4.32, 1.9], [4.86, 9.13, 7.6], [9.49, 7.86, 4.78], [8.65, 2.8, 6.24], [2.9, 2.89, 11.4], [2.78, 4.93, 9.25], [9.54, 3.73, 3.18], [8.07, 4.46, 0.96], [9.68, 9.4, 6.9], [1.68, 6.29, 2.57], [7.67, 4.41, 8.22], [1.15, 4.36, 7.12], [8.21, 0.08, 6.22], [9.49, 11.57, 1.68], [6.97, 11.33, 3.27], [11.42, 1.44, 3.24], [11.3, 6.54, 6.52], [3.94, 0.13, 3.95]]}}, "density": {"method": "The volume that VASP's r²SCAN gave after the learned potential's quench.", "known_error": "Against 31 measured amorphous metals it was 3% high on average, and its root-mean-square error in a change was 9%.", "g_per_cm3": 14.3}, "resistivity": {"method": "Calculated by the Kubo–Greenwood formula, in r²SCAN without spin, by our plane-wave PAW DFT code, at 500 eV on a shifted 3×3×3 mesh. The formula's delta function is broadened to a half-width of 0.1 eV at 1/e of its height. The conductivity is averaged over the axes. The structure is VASP's relaxed one, with no thermal motion, so the temperature enters only by the Fermi function. Spin–orbit coupling, localisation beyond the cell, and a real sample's impurities, voids and surfaces are left out.", "known_error": "It narrowly missed our bar on 93 measured amorphous metals with under 40% of Mn, Fe and Co. It was about 10% low on average, and the root-mean-square error of the logarithm was 26% (32% among films), against 53% for one constant. By a split made afterwards, the 71 that are based on transition metals give 21% against 28%, with 83% of clearly different pairs in the right order, where our bar is 85%. All ten that measure over 300 µΩ cm came out at 0.4 to 0.7 of that. Only one of the 93 held nitrogen, and none was a boride or phosphide of an early transition metal.", "cautions": ["Some of these results are doubtful; see the notes after them."], "at_300_k_microohm_cm": 186.0, "at_other_broadenings_microohm_cm": {"0.05 eV": 194.0, "0.2 eV": 177.0, "0.4 eV": 165.0}, "notes_on_the_results": {"cautions": ["In this cell, the program found no broadening at which the conductivity is level at 300 K.", "Among the checked alloys that were calculated at 100 to 200 µΩ cm, one constant did as well as this method (22%), so a small difference from another such alloy may not be real."]}}, "density_of_states": {"method": "Our sums over the same levels, in r²SCAN without spin, by our plane-wave PAW DFT code, each broadened by exp(−x²/s²) with s = 0.15 eV, and counting both spins.", "known_error": "It wasn't checked against measurements. A measured Sommerfeld coefficient is larger than the bare one, by the electrons' coupling to vibrations and spins.", "at_the_fermi_level_per_ev_and_atom": 0.51}, "run_times": ["r²SCAN ground state and Kubo–Greenwood sums in our DFT code (100 atoms): 206 s on 16 vCPUs (AMD EPYC)."]}